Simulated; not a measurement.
{"material": "Pnma YAlO₃(110) on R-3c InF₃(0001)", "family": "junctions of semiconductors and insulators", "design": {"substrate": "InF3", "film": "YAlO3", "fit": 1}, "method": "One abrupt interface between two stoichiometric slabs in vacuum, at 0 K, with the film strained to the substrate. Indices are on the axes of each space group's standard setting. Each crystal was relaxed beforehand in r²SCAN+rVV10 in VASP. The learned potential PET-MAD ranked its faces and endings, and with D3 chose the arrangement, and but for magnetic metals and some other magnets set the film's thinning and inner displacements and each slab's far face, which DFT holds as they are. r²SCAN+rVV10 in our DFT code (PAW, 480 eV, dipole correction) relaxed up to 6 Å on each side of the interface, and the same atoms of each slab alone, for up to three pairs of endings. The values are those of the pair with the highest work of separation less the cost of its two cuts, which is the potential's less what the bare slabs gain in DFT. Band edges are those of the unstrained bulk crystals in HSE06, plus any spin–orbit shift from r²SCAN in VASP, lined up by the atoms' potentials in each slab's middle, and followed to the interface along any field there.", "check_against_measurements": {"summary": "The valence offsets were compared with published measurements on 103 pairs, whatever face was measured, and the conduction offsets on 40, many of them derived from measured gaps. They were 0.91 and 0.93 eV off (root mean square). Half of the valence offsets were within 0.38 eV, but 19 missed by over 1 eV, and the worst by 3.9 eV. Sorted afterwards, those with a face that is said to be made neutral by a partly filled plane, or with a warning of a field, did no better than predicting no change, and those with a gap of over 6 eV were about 1.2 eV off. The work and the dipole are unchecked. About a fifth of the library was added after this comparison: most of its magnets, ordered alloys and semimetals, every crystal of over 24 atoms, and those with Pr, Nd or a noble gas.", "properties": {"valence offset": {"bar": "missed, with a mean error in a change of 0.92 eV, against a bar of 0.35 and 1.76 for predicting no change", "least_change_taken_as_resolved": "0.95 eV"}, "conduction offset": {"bar": "missed, with a mean error in a change of 0.70 eV, against a bar of 0.35 and 1.42 for predicting no change", "least_change_taken_as_resolved": "0.95 eV"}}}, "known_limit": "Our DFT code often warns that a k-mesh, which is shifted off Γ, lacks the crystal's symmetry. For 107 bulk crystals with that warning, the HSE06 gaps were within 0.1 eV of VASP's. Its effect on the slabs is untested.", "warnings": ["Nothing tests how far the two crystals would react in time, or whether this interface could be grown. Other faces, endings or oxygen contents can give very different values."], "caution": "Some of these results are doubtful; see the notes after them.", "substrate": {"formula": "InF3", "space_group": "R-3c", "lattice_lengths_A": [5.083, 5.083, 14.821], "face": "(0001)", "cells_in_the_ending": 2, "outer_planes_before_relaxing": "In, F₆ at 1.2 Å, In₂ at 2.5 Å", "on_the_relaxed_bare_face": "each element's outermost atom lies at a depth of 0.0 Å for F and 0.8 Å for In", "hse06_gap_eV": 6.44, "r2scan_rvv10_gap_without_spin_orbit_coupling_eV": 5.04, "spin_orbit_coupling_included": true, "bare_ionisation_energy_eV": 11.15, "bare_electron_affinity_eV": 4.72}, "film": {"formula": "YAlO3", "space_group": "Pnma", "lattice_lengths_A": [5.308, 7.359, 5.168], "face": "(110)", "cells_in_the_ending": 1, "outer_planes_before_relaxing": "O₂, YO at 0.4 Å, Al₂ at 1.2 Å, YO₂ at 2.0 Å (the cut goes through a plane of YO₅, and leaves it partly filled, with O₂)", "on_the_relaxed_bare_face": "each element's outermost atom lies at a depth of 0.0 Å for O, 0.1 Å for Y and 1.1 Å for Al", "note": "The lattice lengths are the unstrained crystal's, and the bare levels the strained film's.", "hse06_gap_eV": 7.36, "r2scan_rvv10_gap_without_spin_orbit_coupling_eV": 6.24, "spin_orbit_coupling_included": true, "bare_ionisation_energy_eV": 7.67, "bare_electron_affinity_eV": 0.32}, "fit": "1 cell of YAlO₃(110) on 2 of InF₃(0001), with [001] along [11-20], in 44.7 Å² and 154 atoms; the film is strained by −1.7% and −3.0% in the plane and +1.2% along its normal", "values": {"valence_offset_eV": 2.21, "conduction_offset_eV": 3.13, "work_of_separation_J_per_m2": 1.16, "shortest_distance_across_A": 2.07, "interface_dipole_eV": -1.27, "alignment": "staggered (type II), with the lower conduction edge in InF₃ and the higher valence edge in YAlO₃"}, "standard_errors": {"valence_offset_eV": 0.39, "conduction_offset_eV": 0.39, "interface_dipole_eV": 0.11, "shortest_distance_across_A": 0.04}, "definitions": {"valence_offset_eV": "The film's valence edge less the substrate's.", "conduction_offset_eV": "The film's conduction edge less the substrate's.", "work_of_separation_J_per_m2": "The energy to part the interface into two relaxed slabs, with the film still strained.", "shortest_distance_across_A": "The shortest distance between an atom of the substrate and one of the film.", "interface_dipole_eV": "How far joining raises the film's levels against the substrate's, from where a common vacuum level puts them.", "standard_errors": "Rough allowances for tied endings, a field in a slab, charge in r²SCAN's bands or a semimetal's gap on the k-mesh. They aren't statistical, and leave out the method's own error."}, "search": ["the learned potential PET-MAD, with D3's dispersion, relaxed 64 placings of 2 pairs of endings, and has a work of separation of 1.31 J/m² for this one", "InF₃(0001) is made neutral by a partly filled outer plane, and ends, before relaxing and in 2 cells of its face, in In, F₆ at 1.2 Å, In₂ at 2.5 Å", "YAlO₃ ends, before relaxing and in one cell of its face, in O₂, YO at 0.4 Å, Al₂ at 1.2 Å, YO₂ at 2.0 Å (the cut goes through a plane of YO₅, and leaves it partly filled, with O₂)"], "other_endings": ["in the same DFT with YAlO₃ ending in YO, O₂ at 0.5 Å, Al₂ at 1.3 Å, YO₂ at 2.1 Å (the cut goes through a plane of Y₂O₄, and leaves it partly filled, with YO₂), which ranks 0.03 J/m² behind: valence offset +2.99 eV, conduction offset +3.91 eV, dipole −1.05 eV and work of separation 1.15 J/m², with a bare ionisation energy of 7.12 eV for YAlO₃ and O–In nearest across (its joined cell's furthest atom, of F, moved 1.22 Å; less sure, for a rearranged joined cell and a rearranged bare slab)", "another pair of endings ties with the first, in this ranking or in the potential's alone, so its values could have come first"], "bonding": "shortest distance across 2.07 Å (O–In, the film's atom first); contacts within 1.17 times their covalent radii and 0.7 Å of both atoms' shortest: O–In 4.5 per nm² at 2.07–2.11 Å, Y–F 6.7 per nm² at 2.16–2.29 Å", "structure": {"cell_A": [[-2.541, 4.402, 0.0], [-7.624, -4.402, 0.0], [0.0, 0.0, 53.76]], "symbols": "In F F F F F F In In F F F F F F In In F F F F F F In In F F F F F F In In F F F F F F In In F F F F F F In In F F F F F F In In F F F F F F In O O Y O Al Al O Y O O O O Y O Al Al O Y O O O O Y O Al Al O Y O O O O Y O Al Al O Y O O O O Y O Al Al O Y O O O O Y O Al Al O Y O O O O Y O Al Al O Y O O O O Y O Al Al O Y O O O O Y O Al Al O Y O O", "substrate_atoms": 64, "positions_from_the_learned_potential_A": [[-4.9, -2.67, 8.38], [-5.33, 1.79, 7.61], [-2.08, 1.09, 7.48], [-4.35, -0.77, 7.79], [-6.88, -2.54, 7.63], [-7.57, -0.06, 7.38], [-2.8, 3.58, 7.48], [-2.24, -0.78, 8.32], [-8.66, -1.65, 8.23], [-3.27, -0.03, 10.02], [-6.12, 1.4, 9.99], [-3.45, 3.02, 9.87], [-8.6, -0.09, 9.73], [-0.88, 1.47, 9.89], [-5.87, -1.54, 9.92], [-5.06, -0.01, 11.1], [-0.01, 0.02, 11.14], [-1.67, 0.04, 12.35], [-1.74, 2.93, 12.35], [-4.21, 1.43, 12.35], [-6.76, 0.04, 12.35], [-4.28, -1.47, 12.35], [-6.76, -2.97, 12.35], [-2.54, 1.47, 13.58], [-7.62, 1.47, 13.58], [-3.41, 2.9, 14.82], [-3.35, 0.0, 14.82], [-8.49, -2.9, 14.82], [-5.95, -1.5, 14.82], [-8.43, 0.0, 14.82], [-5.95, 1.5, 14.82], [-5.08, 2.93, 16.05], [-7.62, -1.47, 16.05], [-9.3, -1.43, 17.29], [-6.82, -2.93, 17.29], [-1.67, -0.04, 17.29], [-4.21, -1.43, 17.29], [-4.28, 1.47, 17.29], [-6.76, -0.04, 17.29], [-10.17, 0.0, 18.52], [-5.08, 0.0, 18.52], [-0.87, 1.43, 19.76], [-3.35, 2.93, 19.76], [-8.49, 0.04, 19.76], [-5.95, 1.43, 19.76], [-5.89, -1.47, 19.76], [-3.41, 0.04, 19.76], [-2.54, 1.49, 20.97], [-7.63, 1.45, 20.95], [-6.65, -2.91, 22.32], [-6.84, -0.0, 22.26], [-1.64, 2.83, 22.31], [-4.21, 1.62, 22.24], [-1.74, 0.0, 22.21], [-4.31, -1.42, 22.11], [-7.54, -1.49, 23.51], [-2.7, -1.4, 23.36], [-8.58, -0.25, 24.8], [-8.34, -3.13, 24.52], [-6.04, -1.11, 25.0], [-3.55, 0.17, 24.41], [-6.25, 1.56, 24.47], [-4.16, 2.75, 25.25], [-5.04, 0.53, 25.81], [-1.91, 1.41, 46.38], [-4.54, 2.29, 46.2], [-0.73, -0.35, 46.22], [-8.65, -0.2, 46.22], [-5.91, -3.31, 45.11], [-3.3, 1.28, 45.29], [-5.69, -1.61, 44.86], [-3.39, -1.9, 44.5], [-7.45, -3.61, 44.3], [-2.85, 2.64, 44.19], [-2.28, -0.01, 44.24], [-4.67, 0.71, 44.16], [-8.31, -1.62, 44.29], [-7.27, 0.48, 43.93], [-5.78, -0.42, 43.23], [-0.75, -0.32, 43.13], [-4.31, -1.28, 42.47], [-3.37, 0.97, 42.3], [-6.93, -1.53, 42.31], [-9.39, -0.67, 42.09], [-1.18, 1.1, 42.03], [-4.27, 2.97, 41.99], [-8.14, 1.13, 41.83], [-5.78, 0.82, 41.71], [-3.22, -1.82, 41.0], [-8.32, -1.82, 41.05], [-3.22, -0.07, 40.3], [-0.83, -0.36, 40.15], [-4.73, -2.21, 40.0], [-7.85, -0.34, 39.92], [-7.23, -2.91, 39.91], [-2.09, 2.26, 39.82], [-5.63, -0.2, 39.68], [-4.69, 2.01, 39.53], [-3.18, 1.14, 38.82], [-5.73, -3.26, 38.83], [-1.68, 0.28, 38.12], [-8.36, -1.92, 37.97], [-4.28, 0.03, 37.82], [-6.77, 0.79, 37.74], [-6.14, -1.78, 37.73], [-9.26, 0.09, 37.65], [-5.54, 2.64, 37.5], [-3.15, 2.36, 37.35], [-0.61, -0.3, 36.65], [-5.69, -0.31, 36.65], [-8.23, -2.97, 35.94], [-5.85, -3.26, 35.79], [-2.12, -0.7, 35.65], [-5.24, 1.17, 35.56], [-4.62, -1.41, 35.56], [-7.1, -0.64, 35.47], [-3.02, 1.31, 35.32], [-2.08, 3.52, 35.17], [-8.2, -1.75, 34.47], [-3.12, -1.75, 34.47], [-6.69, -2.62, 33.76], [-5.75, -0.41, 33.61], [-1.67, 1.53, 33.47], [-4.16, 2.3, 33.38], [-3.53, -0.27, 33.38], [-6.65, 1.6, 33.29], [-2.93, 4.15, 33.15], [-8.17, -0.54, 33.0], [-5.61, -3.21, 32.29], [-3.04, 1.2, 32.2], [-5.6, -1.45, 31.63], [-3.17, -1.77, 31.45], [-7.11, -3.58, 31.35], [-2.64, 2.69, 31.19], [-1.96, 0.06, 31.26], [-4.43, 0.92, 30.87], [-8.05, -1.55, 30.97], [-7.02, 0.64, 30.82], [-5.54, -0.34, 30.22], [-0.49, -0.19, 30.11], [-4.14, -1.27, 29.46], [-2.93, 1.47, 28.82], [-6.63, -1.12, 28.99], [-9.09, -0.6, 29.17], [-0.83, 1.35, 29.28], [-4.11, 3.29, 28.74], [-7.93, 1.23, 28.71], [-6.05, 1.44, 27.45], [-3.14, -1.37, 28.01], [-8.0, -1.9, 28.0], [-3.55, 0.08, 27.18], [-2.66, 4.24, 26.07], [-6.84, -2.95, 27.14], [-1.83, 2.42, 27.03]], "relaxed_positions_A": [[-4.9, -2.67, 8.38], [-5.33, 1.79, 7.61], [-2.08, 1.09, 7.48], [-4.35, -0.77, 7.79], [-6.88, -2.54, 7.63], [-7.57, -0.06, 7.38], [-2.8, 3.58, 7.48], [-2.24, -0.78, 8.32], [-8.66, -1.65, 8.23], [-3.27, -0.03, 10.02], [-6.12, 1.4, 9.99], [-3.45, 3.02, 9.87], [-8.6, -0.09, 9.73], [-0.88, 1.47, 9.89], [-5.87, -1.54, 9.92], [-5.06, -0.01, 11.1], [-0.01, 0.02, 11.14], [-1.67, 0.04, 12.35], [-1.74, 2.93, 12.35], [-4.21, 1.43, 12.35], [-6.76, 0.04, 12.35], [-4.28, -1.47, 12.35], [-6.76, -2.97, 12.35], [-2.54, 1.47, 13.58], [-7.62, 1.47, 13.58], [-3.41, 2.9, 14.82], [-3.35, 0.0, 14.82], [-8.49, -2.9, 14.82], [-5.95, -1.5, 14.82], [-8.43, 0.0, 14.82], [-5.95, 1.5, 14.82], [-5.08, 2.93, 16.05], [-7.62, -1.47, 16.05], [-9.3, -1.43, 17.29], [-6.82, -2.93, 17.29], [-1.67, -0.04, 17.29], [-4.21, -1.43, 17.29], [-4.28, 1.47, 17.29], [-6.76, -0.04, 17.29], [-10.17, 0.0, 18.52], [-5.08, 0.0, 18.52], [-0.87, 1.43, 19.76], [-3.35, 2.93, 19.76], [-8.49, 0.04, 19.76], [-5.95, 1.43, 19.76], [-5.89, -1.47, 19.76], [-3.41, 0.04, 19.76], [-2.54, 1.49, 21.0], [-7.62, 1.44, 20.98], [-6.67, -2.88, 22.31], [-6.88, -0.04, 22.25], [-1.64, 2.83, 22.31], [-4.24, 1.62, 22.21], [-1.74, -0.02, 22.18], [-4.29, -1.41, 22.1], [-7.57, -1.52, 23.57], [-2.69, -1.39, 23.38], [-8.64, -0.27, 24.81], [-8.34, -3.2, 24.5], [-6.03, -1.1, 24.97], [-3.58, 0.19, 24.35], [-6.25, 1.54, 24.44], [-4.16, 2.76, 25.23], [-5.03, 0.55, 25.81], [-1.88, 1.43, 46.35], [-4.51, 2.32, 46.16], [-0.7, -0.33, 46.18], [-8.62, -0.17, 46.18], [-5.88, -3.29, 45.07], [-3.27, 1.31, 45.26], [-5.66, -1.59, 44.82], [-3.36, -1.87, 44.46], [-7.42, -3.58, 44.26], [-2.82, 2.67, 44.15], [-2.26, 0.01, 44.2], [-4.64, 0.74, 44.12], [-8.28, -1.6, 44.26], [-7.24, 0.5, 43.89], [-5.75, -0.39, 43.19], [-0.72, -0.29, 43.09], [-4.28, -1.25, 42.43], [-3.34, 1.0, 42.26], [-6.9, -1.5, 42.27], [-9.36, -0.65, 42.05], [-1.15, 1.12, 41.99], [-4.24, 3.0, 41.95], [-8.12, 1.16, 41.79], [-5.75, 0.84, 41.67], [-3.2, -1.79, 40.96], [-8.29, -1.79, 41.01], [-3.19, -0.04, 40.26], [-0.8, -0.33, 40.11], [-4.7, -2.18, 39.96], [-7.83, -0.31, 39.88], [-7.2, -2.89, 39.87], [-2.06, 2.28, 39.79], [-5.6, -0.17, 39.64], [-4.66, 2.04, 39.49], [-3.16, 1.17, 38.79], [-5.7, -3.23, 38.79], [-1.65, 0.3, 38.08], [-8.33, -1.89, 37.93], [-4.25, 0.05, 37.79], [-6.74, 0.82, 37.7], [-6.11, -1.75, 37.7], [-9.24, 0.12, 37.61], [-5.51, 2.67, 37.46], [-3.12, 2.38, 37.31], [-0.58, -0.28, 36.61], [-5.66, -0.28, 36.61], [-8.2, -2.94, 35.9], [-5.82, -3.23, 35.75], [-2.09, -0.67, 35.61], [-5.22, 1.2, 35.52], [-4.59, -1.38, 35.52], [-7.07, -0.61, 35.43], [-3.0, 1.33, 35.28], [-2.06, 3.54, 35.13], [-8.17, -1.73, 34.43], [-3.09, -1.73, 34.43], [-6.66, -2.59, 33.72], [-5.72, -0.38, 33.57], [-1.64, 1.56, 33.43], [-4.13, 2.33, 33.34], [-3.5, -0.25, 33.34], [-6.63, 1.62, 33.25], [-2.9, 4.18, 33.11], [-8.14, -0.51, 32.96], [-5.58, -3.18, 32.27], [-3.02, 1.22, 32.18], [-5.57, -1.43, 31.58], [-3.15, -1.74, 31.43], [-7.07, -3.56, 31.29], [-2.62, 2.71, 31.14], [-1.94, 0.09, 31.2], [-4.4, 0.96, 30.81], [-8.01, -1.53, 30.94], [-6.98, 0.67, 30.79], [-5.51, -0.3, 30.18], [-0.45, -0.17, 30.06], [-4.1, -1.23, 29.42], [-2.9, 1.46, 28.85], [-6.6, -1.08, 28.95], [-9.06, -0.59, 29.11], [-0.79, 1.37, 29.23], [-4.06, 3.31, 28.66], [-7.92, 1.27, 28.7], [-6.04, 1.46, 27.42], [-3.11, -1.35, 27.97], [-7.98, -1.86, 27.97], [-3.5, 0.1, 27.13], [-2.69, 4.25, 26.16], [-6.8, -2.9, 27.1], [-1.8, 2.41, 26.98]], "largest_force_eV_per_A": 0.062}, "notes_on_the_results": {"warnings": ["InF₃'s bare levels, and so the dipole, are those of its partly filled plane, and may be far from a real surface's. So may the line-up, where the crystals hardly bond.", "In the slab of YAlO₃, the elements' potentials have shifted from the bulk's by amounts that differ by 0.29 eV, and their mean places its edges.", "YAlO₃'s bare levels, and so the dipole, are those of its partly filled plane, and may be far from a real surface's. So may the line-up, where the crystals hardly bond.", "The joined cell has rearranged, moving an atom of O in YAlO₃ by 1.4 Å, and another search could end elsewhere.", "The crystals have begun to react or mix, and the values include that. These atoms have lost at least half of their shortest bonds to their own crystal, and are bonded to the other: 1 O of YAlO₃ (from Al to In) and 1 Y of YAlO₃ (from O to F).", "Alone, the slab of InF₃ has rearranged, moving an atom of In by 2.2 Å. Its bare levels are that slab's, and the work is measured against it.", "The calculated cell of InF₃ differs in shape from its measured one by over 5%, so the fit and the strains may not be the real crystal's."]}, "run_times": ["structure search with the learned potential PET-MAD and D3 (154 atoms): 444 s on 16 vCPUs (Intel Xeon).", "r²SCAN+rVV10 potentials and edges of a bulk crystal in our DFT code, 2 runs (8 to 20 atoms): 10 to 11 s each on 16 vCPUs (AMD EPYC).", "HSE06 band edges of a bulk crystal in our DFT code, 2 runs (8 to 20 atoms): 8 s each on 16 vCPUs (AMD EPYC, Intel Xeon).", "r²SCAN+rVV10 relaxation of a slab in our DFT code, 5 runs (64 to 154 atoms): 65 to 602 s each on 16 vCPUs (AMD EPYC, Intel Xeon).", "r²SCAN+rVV10 single point of a slab in our DFT code, 5 runs (64 to 154 atoms): 52 to 376 s each on 16 vCPUs (Intel Xeon)."]}